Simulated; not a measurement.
{"formula": "Zr2NiSb", "space_group": "P2_1/m", "property": "Bader charges", "method": {"name": "r²SCAN, with Bader's analysis of the density", "program": "our DFT code", "known_error": "In our tests on over 100 crystals, our DFT code's and VASP's mean charges of an element differed by 0.01 e in the median, and by about 0.3 e at most, in perchlorates, where our DFT code's match a calculation with all the electrons."}, "notes": ["A Bader charge is not an oxidation state: in a salt it's usually smaller, and in an alloy it also counts how the atoms share the space.", "Our own script averages the atoms' charges, and gives any maximum of the density on a bond between two like atoms of a non-metal or metalloid to those atoms.", "Electrons between the atoms, as in an electride, count as an atom's unless the density has a maximum there.", "The values leave out spin–orbit coupling."], "caution": "The crystal's structure or ground state is in some doubt; see the notes after the results.", "values": {"mean_charges_e": {"Zr": 1.43, "Ni": -1.48, "Sb": -1.38}, "mean_basin_volumes_Å3": {"Zr": 15.8, "Ni": 19.6, "Sb": 28.0}}, "structure": {"cell": {"a": 5.61, "b": 3.821, "c": 7.839, "beta": 109.41}, "sites": [["Zr", "2e", 0.1863, 0.25, 0.4091], ["Zr", "2e", 0.7505, 0.25, 0.9431], ["Ni", "2e", 0.125, 0.25, 0.7966], ["Sb", "2e", 0.6264, 0.25, 0.2883]], "relaxed_in": "r²SCAN", "starting_structure": "a calculated one from the Alexandria database"}, "ground_state": {"method": "r²SCAN", "program": "our DFT code", "energy_above_hull_meV_per_atom": 48, "magnetic_order": "antiferromagnetic", "kind_of_order_is_decided_in_this_method": false}, "notes_on_the_results": {"notes": ["The remaining notes are on the crystal's structure and ground state.", "The magnetic order is undecided, since the lowest states are too close to rank with confidence. DFT often gives a metal weak moments that the real one lacks, so this one's may not be real."]}, "run_times": {"this_property": ["Our DFT code, r²SCAN single point with Bader charges (16 atoms, 320 k-points, spin-polarised): 2.7 min on 16 vCPUs (Intel Xeon)."]}}